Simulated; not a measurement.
{"formula": "Rb3Np2O5F2", "space_group": "I4/mmm", "property": "band gap", "method": {"name": "HSE06, without phonons or spin–orbit coupling", "program": "dft", "known_error": "We have no test on such magnets, and in our tests on four magnetic dioxides of actinides HSE06 missed the measured gap by 0.3 eV on average."}, "notes": ["The least direct gap is taken within one spin.", "Whether the gap is direct is judged in the zone of the magnetic cell, which is twice as large as the crystal's primitive cell and folds its bands.", "HSE06 with spin–orbit coupling isn't set up here for magnets.", "Spin–orbit coupling, which is left out, splits a partly filled f shell, and may change this gap markedly.", "The remaining notes are on the crystal's structure and ground state.", "A partly filled 5f shell has several states in r²SCAN, and a calculation can end in one that is up to 0.1 eV per atom above the lowest, with another gap and another ranking of the magnetic orders.", "The ground state's moments on neptunium are the spins alone, without the orbital moments that spin–orbit coupling brings. The real moments on neptunium, and their order, may be quite different, or they may vanish.", "r²SCAN puts the filled 5f levels of neptunium too high and the empty ones too low, so the real gap may be much wider than r²SCAN's, as it was by 1.5 to 2 eV in our tests of three dioxides.", "r²SCAN can choose the wrong magnetic order, or give one to a crystal that really has none."], "caution": "Some of these results are doubtful; see the notes after them.", "values": {"band_gap_eV": 2.63, "gap_type": "indirect", "least_direct_gap_eV": 2.67, "band_gap_with_spin_orbit_eV": null}, "structure": {"cell": {"a": 4.318, "c": 23.512}, "sites": [["Rb", "2a", 0, 0, 0], ["Rb", "4e", 0, 0, 0.188], ["Np", "4e", 0, 0, 0.4076], ["O", "2b", 0, 0, 0.5], ["O", "8g", 0, 0.5, 0.0976], ["F", "4e", 0, 0, 0.3073]], "relaxed_in": "r²SCAN", "starting_structure": "a calculated one from the Alexandria database"}, "ground_state": {"method": "r²SCAN", "program": "dft", "energy_above_hull_meV_per_atom": 49, "band_gap_eV": 0.83, "magnetic_order": "ferromagnetic", "kind_of_order_is_decided_in_this_method": false}, "notes_on_the_results": {"notes": ["Both edges belong to the majority spin.", "HSE06's state is the lower of two that were found with the d or f orbitals filled differently, by 12 meV per atom.", "The remaining notes are on the crystal's structure and ground state.", "The magnetic order is undecided, since an order that lay near or below parallel spins in rougher runs has no final run on this structure.", "A distortion to a lower symmetry strains the crystal by up to 0.2% and shifts atoms by up to 0.07 Å, which is averaged out in the structure that is given."]}, "run_times": {"this_property": ["HSE06 single point with band energies (24 atoms, 36 k-points, bands at 4 k-points, spin-polarised): 11 min on 16 vCPUs (AMD EPYC).", "HSE06 single point with band energies (24 atoms, 36 k-points, bands at 4 k-points, spin-polarised): 7.3 min on 32 vCPUs (Intel Xeon).", "PBEsol+U single point, 2 runs (24 atoms, 9 k-points, spin-polarised): 66 s to 1.8 min each on 4 vCPUs (Intel Xeon).", "PBEsol+U search for the lowest filling of the orbitals (24 atoms, 9 k-points, spin-polarised, light settings): 17 min on 4 vCPUs (Intel Xeon).", "Together these used 8.2 vCPU-hours."]}}